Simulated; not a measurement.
{"material": "amorphous P₀.₆Hf₀.₄O₂.₃ on 4H-SiC", "family": "amorphous insulators on GaN and silicon carbide", "design": {"channel": "4H-SiC", "host": "P", "guest": "Hf", "share": 0.4, "nitrogen": 0}, "what": "one periodic stack of amorphous P₀.₆Hf₀.₄O₂.₃ and 4H-SiC(0001), with two interfaces", "formula": "Hf12C120H24O81P18Si120", "method": "Quenched from the melt with the learned potential PET-MAD, and partly relaxed in r²SCAN with the channel's inner planes held. The barriers use this stack's line-up, HSE06 edges for the channel, and dielectric-dependent PBE0 edges for the vibrating glass. The channel is two mirrored halves, whose backs are capped with hydrogen and face each other across a gap.", "check_against_measurements": {"summary": "Barriers for holes were compared with 18 photoemission values from three groups, mostly of simple oxides on GaN. A change of insulator within one group's values was 0.63 eV off, against 1.03 eV for predicting no change, but among the metal oxides alone it was hardly better than predicting no change. Barriers for electrons failed the same check (1.6 eV off, no better than no change), and oxynitrides, the interface's own dipole and the other properties are unchecked.", "properties": {"barrier for holes": {"bar": "missed, with an error in a change of 0.63 eV, where 0.5 was allowed and predicting no change gives 1.03", "least_change_taken_as_resolved": "0.65 eV"}}, "failed": {"barrier for electrons": "an error in a change of 1.63 eV, against a bar of 0.50 and 1.60 for predicting no change"}}, "known_limit": "Against 12 measured cases on GaN and SiC, ten of this method's conduction edges were within about 0.8 eV, as often high as low. MgO's was about 3 eV too low, and that of an oxide of Al and Ti 1.5 eV too high. So a change in the barrier for electrons between insulators was no better than predicting none.", "caveats": ["By our own rule, a cell is partly crystallised if its cations' strongest Bragg peak is over half a perfect crystal's. Glassy ones have 0.15 to 0.4 of it, and some lie between.", "The hybrid's gaps of these glasses can miss those of real films by about 2 eV either way. Silica's is 9.9 eV against a measured 8.9 (Afanas'ev and Stesmans, 2000), and MgO's barriers on GaN are 2.3 eV for holes and 0.1 for electrons, against a measured 1.2 and 2.8 (Supardan and colleagues, 2019)."], "quench_ps": 13.8, "partly_crystallised": false, "strongest_bragg_peak_of_the_cations": 0.177, "barriers_ev": {"electrons": 4.091, "holes": 1.271}, "r2scan_gap_at_one_k_point_ev": 2.026, "largest_force_left_ev_angstrom": 0.092, "structure_from_learned_potential": {"lattice_angstrom": [[9.228, 5.328, 0.0], [-9.228, 5.328, 0.0], [0.0, 0.0, 45.026]], "sites_fractional": [["Si", 0.995, 0.4986, 0.6096], ["Si", 0.1642, 0.8302, 0.6101], ["Si", 0.0034, 0.0, 0.6092], ["Si", 0.1641, 0.3328, 0.606], ["Si", 0.3341, 0.6577, 0.6092], ["Si", 0.3404, 0.178, 0.6095], ["Si", 0.507, 0.5011, 0.6041], ["Si", 0.6767, 0.8336, 0.6115], ["Si", 0.5026, 0.9985, 0.6101], ["Si", 0.6703, 0.3315, 0.6064], ["Si", 0.831, 0.6592, 0.6091], ["Si", 0.8341, 0.1663, 0.6066], ["C", 0.1692, 0.6649, 0.5964], ["C", 0.3346, 0.0026, 0.5981], ["C", 0.17, 0.1679, 0.5952], ["C", 0.3346, 0.4967, 0.5934], ["C", 0.5023, 0.8296, 0.5978], ["C", 0.5036, 0.3327, 0.5928], ["C", 0.6711, 0.6697, 0.594], ["C", 0.8362, 0.9999, 0.5948], ["C", 0.665, 0.1613, 0.594], ["C", 0.8342, 0.4985, 0.593], ["C", 0.9996, 0.8303, 0.5955], ["C", 0.9994, 0.3344, 0.594], ["Si", 0.1668, 0.6663, 0.5534], ["Si", 0.3335, 0.0007, 0.5537], ["Si", 0.1673, 0.1667, 0.5527], ["Si", 0.3332, 0.4997, 0.5518], ["Si", 0.5006, 0.8327, 0.5537], ["Si", 0.5004, 0.3328, 0.5516], ["Si", 0.6683, 0.6682, 0.5524], ["Si", 0.8335, 0.9994, 0.5529], ["Si", 0.666, 0.1652, 0.5523], ["Si", 0.8337, 0.5001, 0.5521], ["Si", 0.9997, 0.8323, 0.5532], ["Si", 0.9994, 0.3337, 0.5522], ["C", 0.1667, 0.5, 0.5388], ["C", 0.3333, 0.8333, 0.5388], ["C", 0.1667, 1.0, 0.5388], ["C", 0.3333, 0.3333, 0.5388], ["C", 0.5, 0.6667, 0.5388], ["C", 0.5, 0.1667, 0.5388], ["C", 0.6667, 0.5, 0.5388], ["C", 0.8333, 0.8333, 0.5388], ["C", 0.6667, 1.0, 0.5388], ["C", 0.8333, 0.3333, 0.5388], ["C", 0.0, 0.6667, 0.5388], ["C", 0.0, 0.1667, 0.5388], ["Si", 0.1667, 0.5, 0.4968], ["Si", 0.3333, 0.8333, 0.4968], ["Si", 0.1667, 1.0, 0.4968], ["Si", 0.3333, 0.3333, 0.4968], ["Si", 0.5, 0.6667, 0.4968], ["Si", 0.5, 0.1667, 0.4968], ["Si", 0.6667, 0.5, 0.4968], ["Si", 0.8333, 0.8333, 0.4968], ["Si", 0.6667, 1.0, 0.4968], ["Si", 0.8333, 0.3333, 0.4968], ["Si", 0.0, 0.6667, 0.4968], ["Si", 0.0, 0.1667, 0.4968], ["C", 0.1667, 0.6667, 0.4828], ["C", 0.3333, 0.0, 0.4828], ["C", 0.1667, 0.1667, 0.4828], ["C", 0.3333, 0.5, 0.4828], ["C", 0.5, 0.8333, 0.4828], ["C", 0.5, 0.3333, 0.4828], ["C", 0.6667, 0.6667, 0.4828], ["C", 0.8333, 0.0, 0.4828], ["C", 0.6667, 0.1667, 0.4828], ["C", 0.8333, 0.5, 0.4828], ["C", 0.0, 0.8333, 0.4828], ["C", 0.0, 0.3333, 0.4828], ["Si", 0.1667, 0.6667, 0.4409], ["Si", 0.3333, 0.0, 0.4409], ["Si", 0.1667, 0.1667, 0.4409], ["Si", 0.3333, 0.5, 0.4409], ["Si", 0.5, 0.8333, 0.4409], ["Si", 0.5, 0.3333, 0.4409], ["Si", 0.6667, 0.6667, 0.4409], ["Si", 0.8333, 0.0, 0.4409], ["Si", 0.6667, 0.1667, 0.4409], ["Si", 0.8333, 0.5, 0.4409], ["Si", 0.0, 0.8333, 0.4409], ["Si", 0.0, 0.3333, 0.4409], ["C", 1.0, 0.5, 0.427], ["C", 0.1667, 0.8333, 0.427], ["C", 0.0, 0.0, 0.427], ["C", 0.1667, 0.3333, 0.427], ["C", 0.3333, 0.6667, 0.427], ["C", 0.3333, 0.1667, 0.427], ["C", 0.5, 0.5, 0.427], ["C", 0.6667, 0.8333, 0.427], ["C", 0.5, 1.0, 0.427], ["C", 0.6667, 0.3333, 0.427], ["C", 0.8333, 0.6667, 0.427], ["C", 0.8333, 0.1667, 0.427], ["Si", 1.0, 0.5, 0.385], ["Si", 0.1667, 0.8333, 0.385], ["Si", 0.0, 0.0, 0.385], ["Si", 0.1667, 0.3333, 0.385], ["Si", 0.3333, 0.6667, 0.385], ["Si", 0.3333, 0.1667, 0.385], ["Si", 0.5, 0.5, 0.385], ["Si", 0.6667, 0.8333, 0.385], ["Si", 0.5, 1.0, 0.385], ["Si", 0.6667, 0.3333, 0.385], ["Si", 0.8333, 0.6667, 0.385], ["Si", 0.8333, 0.1667, 0.385], ["C", 0.1667, 0.6667, 0.3709], ["C", 0.3333, 0.0, 0.3709], ["C", 0.1667, 0.1667, 0.3709], ["C", 0.3333, 0.5, 0.3709], ["C", 0.5, 0.8333, 0.3709], ["C", 0.5, 0.3333, 0.3709], ["C", 0.6667, 0.6667, 0.3709], ["C", 0.8333, 0.0, 0.3709], ["C", 0.6667, 0.1667, 0.3709], ["C", 0.8333, 0.5, 0.3709], ["C", 0.0, 0.8333, 0.3709], ["C", 0.0, 0.3333, 0.3709], ["H", 0.1667, 0.6667, 0.3472], ["H", 0.3333, 0.0, 0.3472], ["H", 0.1667, 0.1667, 0.3472], ["H", 0.3333, 0.5, 0.3472], ["H", 0.5, 0.8333, 0.3472], ["H", 0.5, 0.3333, 0.3472], ["H", 0.6667, 0.6667, 0.3472], ["H", 0.8333, 0.0, 0.3472], ["H", 0.6667, 0.1667, 0.3472], ["H", 0.8333, 0.5, 0.3472], ["H", 0.0, 0.8333, 0.3472], ["H", 0.0, 0.3333, 0.3472], ["Si", 0.0024, 0.5011, 0.9998], ["Si", 0.1629, 0.8267, 0.9985], ["Si", 0.9954, 0.9958, 0.0008], ["Si", 0.1634, 0.3334, 0.0023], ["Si", 0.3295, 0.6717, 0.0005], ["Si", 0.3309, 0.1634, 0.9994], ["Si", 0.4865, 0.4978, 0.9986], ["Si", 0.6672, 0.8338, 0.0007], ["Si", 0.5031, 0.004, 0.0015], ["Si", 0.6696, 0.3333, 0.0021], ["Si", 0.8311, 0.6702, 0.9999], ["Si", 0.8308, 0.1658, 0.0032], ["C", 0.1639, 0.6665, 0.0155], ["C", 0.3314, 0.9979, 0.0127], ["C", 0.1646, 0.1642, 0.0133], ["C", 0.3288, 0.5015, 0.0147], ["C", 0.5019, 0.8361, 0.0136], ["C", 0.4979, 0.3342, 0.0117], ["C", 0.6592, 0.6621, 0.013], ["C", 0.8323, 0.9994, 0.015], ["C", 0.666, 0.1676, 0.0167], ["C", 0.8338, 0.5036, 0.013], ["C", 0.9991, 0.8325, 0.0141], ["C", 0.9974, 0.3321, 0.0147], ["Si", 0.166, 0.6667, 0.0563], ["Si", 0.3326, 0.9992, 0.0556], ["Si", 0.1662, 0.1656, 0.056], ["Si", 0.3329, 0.5008, 0.0563], ["Si", 0.5005, 0.8339, 0.056], ["Si", 0.4995, 0.3337, 0.0555], ["Si", 0.6647, 0.6652, 0.0557], ["Si", 0.8331, 0.9997, 0.0567], ["Si", 0.6664, 0.1666, 0.0574], ["Si", 0.8341, 0.5015, 0.0557], ["Si", 0.0001, 0.8328, 0.0559], ["Si", 0.9999, 0.3337, 0.0565], ["C", 0.1667, 0.5, 0.0698], ["C", 0.3333, 0.8333, 0.0698], ["C", 0.1667, 1.0, 0.0698], ["C", 0.3333, 0.3333, 0.0698], ["C", 0.5, 0.6667, 0.0698], ["C", 0.5, 0.1667, 0.0698], ["C", 0.6667, 0.5, 0.0698], ["C", 0.8333, 0.8333, 0.0698], ["C", 0.6667, 1.0, 0.0698], ["C", 0.8333, 0.3333, 0.0698], ["C", 0.0, 0.6667, 0.0698], ["C", 0.0, 0.1667, 0.0698], ["Si", 0.1667, 0.5, 0.1118], ["Si", 0.3333, 0.8333, 0.1118], ["Si", 0.1667, 1.0, 0.1118], ["Si", 0.3333, 0.3333, 0.1118], ["Si", 0.5, 0.6667, 0.1118], ["Si", 0.5, 0.1667, 0.1118], ["Si", 0.6667, 0.5, 0.1118], ["Si", 0.8333, 0.8333, 0.1118], ["Si", 0.6667, 1.0, 0.1118], ["Si", 0.8333, 0.3333, 0.1118], ["Si", 0.0, 0.6667, 0.1118], ["Si", 0.0, 0.1667, 0.1118], ["C", 0.1667, 0.6667, 0.1258], ["C", 0.3333, 0.0, 0.1258], ["C", 0.1667, 0.1667, 0.1258], ["C", 0.3333, 0.5, 0.1258], ["C", 0.5, 0.8333, 0.1258], ["C", 0.5, 0.3333, 0.1258], ["C", 0.6667, 0.6667, 0.1258], ["C", 0.8333, 0.0, 0.1258], ["C", 0.6667, 0.1667, 0.1258], ["C", 0.8333, 0.5, 0.1258], ["C", 0.0, 0.8333, 0.1258], ["C", 0.0, 0.3333, 0.1258], ["Si", 0.1667, 0.6667, 0.1678], ["Si", 0.3333, 0.0, 0.1678], ["Si", 0.1667, 0.1667, 0.1678], ["Si", 0.3333, 0.5, 0.1678], ["Si", 0.5, 0.8333, 0.1678], ["Si", 0.5, 0.3333, 0.1678], ["Si", 0.6667, 0.6667, 0.1678], ["Si", 0.8333, 0.0, 0.1678], ["Si", 0.6667, 0.1667, 0.1678], ["Si", 0.8333, 0.5, 0.1678], ["Si", 0.0, 0.8333, 0.1678], ["Si", 0.0, 0.3333, 0.1678], ["C", 1.0, 0.5, 0.1816], ["C", 0.1667, 0.8333, 0.1816], ["C", 0.0, 0.0, 0.1816], ["C", 0.1667, 0.3333, 0.1816], ["C", 0.3333, 0.6667, 0.1816], ["C", 0.3333, 0.1667, 0.1816], ["C", 0.5, 0.5, 0.1816], ["C", 0.6667, 0.8333, 0.1816], ["C", 0.5, 1.0, 0.1816], ["C", 0.6667, 0.3333, 0.1816], ["C", 0.8333, 0.6667, 0.1816], ["C", 0.8333, 0.1667, 0.1816], ["Si", 1.0, 0.5, 0.2237], ["Si", 0.1667, 0.8333, 0.2237], ["Si", 0.0, 0.0, 0.2237], ["Si", 0.1667, 0.3333, 0.2237], ["Si", 0.3333, 0.6667, 0.2237], ["Si", 0.3333, 0.1667, 0.2237], ["Si", 0.5, 0.5, 0.2237], ["Si", 0.6667, 0.8333, 0.2237], ["Si", 0.5, 1.0, 0.2237], ["Si", 0.6667, 0.3333, 0.2237], ["Si", 0.8333, 0.6667, 0.2237], ["Si", 0.8333, 0.1667, 0.2237], ["C", 0.1667, 0.6667, 0.2377], ["C", 0.3333, 0.0, 0.2377], ["C", 0.1667, 0.1667, 0.2377], ["C", 0.3333, 0.5, 0.2377], ["C", 0.5, 0.8333, 0.2377], ["C", 0.5, 0.3333, 0.2377], ["C", 0.6667, 0.6667, 0.2377], ["C", 0.8333, 0.0, 0.2377], ["C", 0.6667, 0.1667, 0.2377], ["C", 0.8333, 0.5, 0.2377], ["C", 0.0, 0.8333, 0.2377], ["C", 0.0, 0.3333, 0.2377], ["H", 0.1667, 0.6667, 0.2615], ["H", 0.3333, 0.0, 0.2615], ["H", 0.1667, 0.1667, 0.2615], ["H", 0.3333, 0.5, 0.2615], ["H", 0.5, 0.8333, 0.2615], ["H", 0.5, 0.3333, 0.2615], ["H", 0.6667, 0.6667, 0.2615], ["H", 0.8333, 0.0, 0.2615], ["H", 0.6667, 0.1667, 0.2615], ["H", 0.8333, 0.5, 0.2615], ["H", 0.0, 0.8333, 0.2615], ["H", 0.0, 0.3333, 0.2615], ["O", 0.6877, 0.3108, 0.9662], ["O", 0.2551, 0.509, 0.9236], ["O", 0.6864, 0.1748, 0.9203], ["Hf", 0.3632, 0.0491, 0.7301], ["P", 0.25, 0.4705, 0.6649], ["P", 0.1289, 0.8305, 0.6803], ["O", 0.1338, 0.7073, 0.6963], ["O", 0.1104, 0.0117, 0.796], ["Hf", 0.1166, 0.853, 0.822], ["Hf", 0.8867, 0.5102, 0.8086], ["P", 0.8384, 0.1793, 0.677], ["O", 0.1683, 0.0517, 0.7412], ["O", 0.0131, 0.4981, 0.9645], ["O", 0.4903, 0.2903, 0.8609], ["O", 0.4585, 0.657, 0.731], ["O", 0.6648, 0.4909, 0.8266], ["O", 0.8781, 0.9399, 0.8423], ["O", 0.3306, 0.6143, 0.6464], ["O", 0.8887, 0.7176, 0.8135], ["P", 0.1163, 0.4097, 0.778], ["P", 0.7735, 0.9412, 0.8194], ["O", 0.7694, 0.4828, 0.7693], ["O", 0.6396, 0.5802, 0.737], ["Hf", 0.2745, 0.6666, 0.7214], ["Hf", 0.4153, 0.6382, 0.8185], ["Hf", 0.8701, 0.9193, 0.6782], ["O", 0.83, 0.1767, 0.6428], ["O", 0.6947, 0.8382, 0.9644], ["O", 0.1752, 0.5152, 0.751], ["O", 0.8095, 0.161, 0.9663], ["O", 0.4679, 0.5122, 0.8468], ["O", 0.758, 0.5824, 0.8835], ["P", 0.9161, 0.6123, 0.8804], ["P", 0.8304, 0.838, 0.9489], ["Hf", 0.1589, 0.6528, 0.9365], ["O", 0.1568, 0.3469, 0.6432], ["O", 0.2306, 0.4774, 0.8032], ["O", 0.3205, 0.9523, 0.798], ["P", 0.4576, 0.3754, 0.6635], ["O", 0.1689, 0.3333, 0.9657], ["Hf", 0.5385, 0.1678, 0.8878], ["O", 0.9675, 0.9727, 0.9643], ["O", 0.5239, 0.2959, 0.9239], ["O", 0.1571, 0.8172, 0.6463], ["O", 0.5217, 0.113, 0.6971], ["O", 0.2514, 0.7428, 0.8981], ["O", 0.8519, 0.9213, 0.7215], ["O", 0.3098, 0.0752, 0.9089], ["O", 0.3688, 0.4063, 0.749], ["O", 0.8198, 0.9515, 0.7872], ["O", 0.6409, 0.7856, 0.8266], ["P", 0.7982, 0.213, 0.8378], ["O", 0.1026, 0.2619, 0.771], ["O", 0.3728, 0.7371, 0.8518], ["O", 0.9762, 0.4009, 0.7861], ["O", 0.95, 0.257, 0.8432], ["O", 0.5175, 0.4998, 0.6405], ["O", 0.7523, 0.2918, 0.816], ["O", 0.3258, 0.6852, 0.9656], ["P", 0.6804, 0.1721, 0.9527], ["O", 0.325, 0.1593, 0.9628], ["O", 0.1557, 0.8081, 0.9629], ["O", 0.9761, 0.6004, 0.9102], ["O", 0.5673, 0.3924, 0.6854], ["O", 0.7041, 0.8387, 0.6471], ["Hf", 0.7718, 0.7083, 0.8474], ["O", 0.1789, 0.4918, 0.691], ["O", 0.8216, 0.5351, 0.7143], ["O", 0.9068, 0.7336, 0.7515], ["P", 0.5292, 0.9926, 0.6813], ["O", 0.3648, 0.2286, 0.6465], ["O", 0.2466, 0.9778, 0.6898], ["O", 0.9863, 0.7703, 0.8662], ["O", 0.7128, 0.0441, 0.8251], ["O", 0.8157, 0.6323, 0.6445], ["P", 0.3407, 0.8339, 0.8718], ["O", 0.5259, 0.6091, 0.7828], ["O", 0.6929, 0.0298, 0.6856], ["O", 0.2897, 0.2977, 0.9228], ["O", 0.6684, 0.3248, 0.6419], ["O", 0.4335, 0.8444, 0.6939], ["O", 0.3993, 0.306, 0.8116], ["O", 0.4359, 0.2144, 0.7545], ["O", 0.506, 0.9967, 0.6472], ["P", 0.5052, 0.3951, 0.8361], ["O", 0.4395, 0.4842, 0.9614], ["O", 0.0961, 0.6732, 0.8082], ["O", 0.9792, 0.811, 0.6852], ["O", 0.4198, 0.784, 0.7888], ["Hf", 0.8052, 0.472, 0.6711], ["O", 0.0142, 0.0083, 0.6445], ["O", 0.2676, 0.9042, 0.8552], ["P", 0.7862, 0.5797, 0.7437], ["Hf", 0.2719, 0.2107, 0.7752], ["O", 0.5063, 0.0118, 0.7576], ["O", 0.8281, 0.6997, 0.9635], ["P", 0.2921, 0.4199, 0.9427], ["O", 0.9523, 0.145, 0.6864], ["O", 0.9761, 0.4958, 0.6451], ["O", 0.2691, 0.8217, 0.749], ["O", 0.9208, 0.5153, 0.856], ["O", 0.4795, 0.9578, 0.8852], ["O", 0.7064, 0.198, 0.8655], ["O", 0.5368, 0.0383, 0.965], ["Hf", 0.9628, 0.9392, 0.7577], ["P", 0.3859, 0.8942, 0.7761], ["O", 0.348, 0.4135, 0.6798], ["P", 0.4916, 0.5594, 0.7509], ["P", 0.3638, 0.2018, 0.9293], ["O", 0.8283, 0.843, 0.9169], ["O", 0.8361, 0.3061, 0.6901]]}, "structure_after_r2scan": {"lattice_angstrom": [[9.228, 5.328, 0.0], [-9.228, 5.328, 0.0], [0.0, 0.0, 45.026]], "sites_fractional": [["Si", 0.9947, 0.5004, 0.6096], ["Si", 0.1639, 0.8328, 0.6102], ["Si", 0.0023, 0.0024, 0.6092], ["Si", 0.1638, 0.3345, 0.6061], ["Si", 0.3343, 0.6597, 0.6091], ["Si", 0.3396, 0.1792, 0.6093], ["Si", 0.5064, 0.5024, 0.6042], ["Si", 0.6758, 0.8354, 0.6112], ["Si", 0.502, 0.0004, 0.6102], ["Si", 0.6696, 0.333, 0.6065], ["Si", 0.8308, 0.6613, 0.6089], ["Si", 0.8336, 0.1683, 0.6068], ["C", 0.1692, 0.6671, 0.5966], ["C", 0.3343, 0.004, 0.5979], ["C", 0.1695, 0.1695, 0.5951], ["C", 0.3344, 0.4982, 0.5934], ["C", 0.5017, 0.8316, 0.5977], ["C", 0.5031, 0.3342, 0.5928], ["C", 0.6701, 0.6708, 0.5939], ["C", 0.8356, 0.0021, 0.5947], ["C", 0.6647, 0.1629, 0.594], ["C", 0.8337, 0.4999, 0.5929], ["C", 0.9995, 0.8325, 0.5955], ["C", 0.999, 0.3356, 0.594], ["Si", 0.1668, 0.6666, 0.5536], ["Si", 0.3335, 0.0011, 0.5538], ["Si", 0.1672, 0.1669, 0.5528], ["Si", 0.3332, 0.4998, 0.5519], ["Si", 0.5006, 0.8329, 0.5539], ["Si", 0.5004, 0.3329, 0.5518], ["Si", 0.6682, 0.6683, 0.5525], ["Si", 0.8333, 0.9997, 0.553], ["Si", 0.6659, 0.1654, 0.5525], ["Si", 0.8336, 0.5002, 0.5522], ["Si", 0.9995, 0.8326, 0.5534], ["Si", 0.9993, 0.3338, 0.5524], ["C", 0.1667, 0.5, 0.5388], ["C", 0.3333, 0.8333, 0.5388], ["C", 0.1667, 1.0, 0.5388], ["C", 0.3333, 0.3333, 0.5388], ["C", 0.5, 0.6667, 0.5388], ["C", 0.5, 0.1667, 0.5388], ["C", 0.6667, 0.5, 0.5388], ["C", 0.8333, 0.8333, 0.5388], ["C", 0.6667, 1.0, 0.5388], ["C", 0.8333, 0.3333, 0.5388], ["C", 0.0, 0.6667, 0.5388], ["C", 0.0, 0.1667, 0.5388], ["Si", 0.1667, 0.5, 0.4968], ["Si", 0.3333, 0.8333, 0.4968], ["Si", 0.1667, 1.0, 0.4968], ["Si", 0.3333, 0.3333, 0.4968], ["Si", 0.5, 0.6667, 0.4968], ["Si", 0.5, 0.1667, 0.4968], ["Si", 0.6667, 0.5, 0.4968], ["Si", 0.8333, 0.8333, 0.4968], ["Si", 0.6667, 1.0, 0.4968], ["Si", 0.8333, 0.3333, 0.4968], ["Si", 0.0, 0.6667, 0.4968], ["Si", 0.0, 0.1667, 0.4968], ["C", 0.1667, 0.6667, 0.4828], ["C", 0.3333, 0.0, 0.4828], ["C", 0.1667, 0.1667, 0.4828], ["C", 0.3333, 0.5, 0.4828], ["C", 0.5, 0.8333, 0.4828], ["C", 0.5, 0.3333, 0.4828], ["C", 0.6667, 0.6667, 0.4828], ["C", 0.8333, 0.0, 0.4828], ["C", 0.6667, 0.1667, 0.4828], ["C", 0.8333, 0.5, 0.4828], ["C", 0.0, 0.8333, 0.4828], ["C", 0.0, 0.3333, 0.4828], ["Si", 0.1667, 0.6667, 0.4409], ["Si", 0.3333, 0.0, 0.4409], ["Si", 0.1667, 0.1667, 0.4409], ["Si", 0.3333, 0.5, 0.4409], ["Si", 0.5, 0.8333, 0.4409], ["Si", 0.5, 0.3333, 0.4409], ["Si", 0.6667, 0.6667, 0.4409], ["Si", 0.8333, 0.0, 0.4409], ["Si", 0.6667, 0.1667, 0.4409], ["Si", 0.8333, 0.5, 0.4409], ["Si", 0.0, 0.8333, 0.4409], ["Si", 0.0, 0.3333, 0.4409], ["C", 1.0, 0.5, 0.427], ["C", 0.1667, 0.8333, 0.427], ["C", 0.0, 0.0, 0.427], ["C", 0.1667, 0.3333, 0.427], ["C", 0.3333, 0.6667, 0.427], ["C", 0.3333, 0.1667, 0.427], ["C", 0.5, 0.5, 0.427], ["C", 0.6667, 0.8333, 0.427], ["C", 0.5, 1.0, 0.427], ["C", 0.6667, 0.3333, 0.427], ["C", 0.8333, 0.6667, 0.427], ["C", 0.8333, 0.1667, 0.427], ["Si", 1.0, 0.5, 0.385], ["Si", 0.1667, 0.8333, 0.385], ["Si", 0.0, 0.0, 0.385], ["Si", 0.1667, 0.3333, 0.385], ["Si", 0.3333, 0.6667, 0.385], ["Si", 0.3333, 0.1667, 0.385], ["Si", 0.5, 0.5, 0.385], ["Si", 0.6667, 0.8333, 0.385], ["Si", 0.5, 1.0, 0.385], ["Si", 0.6667, 0.3333, 0.385], ["Si", 0.8333, 0.6667, 0.385], ["Si", 0.8333, 0.1667, 0.385], ["C", 0.1667, 0.6667, 0.3709], ["C", 0.3333, 0.0, 0.3709], ["C", 0.1667, 0.1667, 0.3709], ["C", 0.3333, 0.5, 0.3709], ["C", 0.5, 0.8333, 0.3709], ["C", 0.5, 0.3333, 0.3709], ["C", 0.6667, 0.6667, 0.3709], ["C", 0.8333, 0.0, 0.3709], ["C", 0.6667, 0.1667, 0.3709], ["C", 0.8333, 0.5, 0.3709], ["C", 0.0, 0.8333, 0.3709], ["C", 0.0, 0.3333, 0.3709], ["H", 0.1667, 0.6667, 0.3472], ["H", 0.3333, 0.0, 0.3472], ["H", 0.1667, 0.1667, 0.3472], ["H", 0.3333, 0.5, 0.3472], ["H", 0.5, 0.8333, 0.3472], ["H", 0.5, 0.3333, 0.3472], ["H", 0.6667, 0.6667, 0.3472], ["H", 0.8333, 0.0, 0.3472], ["H", 0.6667, 0.1667, 0.3472], ["H", 0.8333, 0.5, 0.3472], ["H", 0.0, 0.8333, 0.3472], ["H", 0.0, 0.3333, 0.3472], ["Si", 0.0038, 0.5016, 0.9986], ["Si", 0.1638, 0.8269, 0.9983], ["Si", 0.9951, 0.9946, 0.0002], ["Si", 0.1645, 0.333, 0.0015], ["Si", 0.3305, 0.671, 0.0005], ["Si", 0.333, 0.164, 0.9987], ["Si", 0.4878, 0.4978, 0.9985], ["Si", 0.6669, 0.8326, 0.0006], ["Si", 0.5018, 0.0011, 0.0019], ["Si", 0.6692, 0.3312, 0.0014], ["Si", 0.8311, 0.6687, 0.9997], ["Si", 0.8312, 0.1646, 0.0029], ["C", 0.1644, 0.666, 0.0152], ["C", 0.3317, 0.9982, 0.0127], ["C", 0.1652, 0.1635, 0.0126], ["C", 0.3293, 0.5005, 0.0146], ["C", 0.5022, 0.8346, 0.014], ["C", 0.499, 0.3339, 0.0117], ["C", 0.6599, 0.6615, 0.0131], ["C", 0.8326, 0.9988, 0.0149], ["C", 0.6661, 0.1663, 0.0167], ["C", 0.8338, 0.5019, 0.0124], ["C", 0.9992, 0.8318, 0.0139], ["C", 0.9981, 0.3318, 0.014], ["Si", 0.1658, 0.6664, 0.056], ["Si", 0.3324, 0.9992, 0.0554], ["Si", 0.1661, 0.1653, 0.0555], ["Si", 0.3328, 0.5005, 0.0561], ["Si", 0.5006, 0.8335, 0.056], ["Si", 0.4998, 0.3337, 0.0552], ["Si", 0.6646, 0.6649, 0.0555], ["Si", 0.8332, 0.9996, 0.0564], ["Si", 0.6665, 0.1665, 0.0572], ["Si", 0.8341, 0.5012, 0.0553], ["Si", 0.0002, 0.8327, 0.0556], ["Si", 0.0001, 0.3337, 0.056], ["C", 0.1667, 0.5, 0.0698], ["C", 0.3333, 0.8333, 0.0698], ["C", 0.1667, 1.0, 0.0698], ["C", 0.3333, 0.3333, 0.0698], ["C", 0.5, 0.6667, 0.0698], ["C", 0.5, 0.1667, 0.0698], ["C", 0.6667, 0.5, 0.0698], ["C", 0.8333, 0.8333, 0.0698], ["C", 0.6667, 1.0, 0.0698], ["C", 0.8333, 0.3333, 0.0698], ["C", 0.0, 0.6667, 0.0698], ["C", 0.0, 0.1667, 0.0698], ["Si", 0.1667, 0.5, 0.1118], ["Si", 0.3333, 0.8333, 0.1118], ["Si", 0.1667, 1.0, 0.1118], ["Si", 0.3333, 0.3333, 0.1118], ["Si", 0.5, 0.6667, 0.1118], ["Si", 0.5, 0.1667, 0.1118], ["Si", 0.6667, 0.5, 0.1118], ["Si", 0.8333, 0.8333, 0.1118], ["Si", 0.6667, 1.0, 0.1118], ["Si", 0.8333, 0.3333, 0.1118], ["Si", 0.0, 0.6667, 0.1118], ["Si", 0.0, 0.1667, 0.1118], ["C", 0.1667, 0.6667, 0.1258], ["C", 0.3333, 0.0, 0.1258], ["C", 0.1667, 0.1667, 0.1258], ["C", 0.3333, 0.5, 0.1258], ["C", 0.5, 0.8333, 0.1258], ["C", 0.5, 0.3333, 0.1258], ["C", 0.6667, 0.6667, 0.1258], ["C", 0.8333, 0.0, 0.1258], ["C", 0.6667, 0.1667, 0.1258], ["C", 0.8333, 0.5, 0.1258], ["C", 0.0, 0.8333, 0.1258], ["C", 0.0, 0.3333, 0.1258], ["Si", 0.1667, 0.6667, 0.1678], ["Si", 0.3333, 0.0, 0.1678], ["Si", 0.1667, 0.1667, 0.1678], ["Si", 0.3333, 0.5, 0.1678], ["Si", 0.5, 0.8333, 0.1678], ["Si", 0.5, 0.3333, 0.1678], ["Si", 0.6667, 0.6667, 0.1678], ["Si", 0.8333, 0.0, 0.1678], ["Si", 0.6667, 0.1667, 0.1678], ["Si", 0.8333, 0.5, 0.1678], ["Si", 0.0, 0.8333, 0.1678], ["Si", 0.0, 0.3333, 0.1678], ["C", 1.0, 0.5, 0.1816], ["C", 0.1667, 0.8333, 0.1816], ["C", 0.0, 0.0, 0.1816], ["C", 0.1667, 0.3333, 0.1816], ["C", 0.3333, 0.6667, 0.1816], ["C", 0.3333, 0.1667, 0.1816], ["C", 0.5, 0.5, 0.1816], ["C", 0.6667, 0.8333, 0.1816], ["C", 0.5, 1.0, 0.1816], ["C", 0.6667, 0.3333, 0.1816], ["C", 0.8333, 0.6667, 0.1816], ["C", 0.8333, 0.1667, 0.1816], ["Si", 1.0, 0.5, 0.2237], ["Si", 0.1667, 0.8333, 0.2237], ["Si", 0.0, 0.0, 0.2237], ["Si", 0.1667, 0.3333, 0.2237], ["Si", 0.3333, 0.6667, 0.2237], ["Si", 0.3333, 0.1667, 0.2237], ["Si", 0.5, 0.5, 0.2237], ["Si", 0.6667, 0.8333, 0.2237], ["Si", 0.5, 1.0, 0.2237], ["Si", 0.6667, 0.3333, 0.2237], ["Si", 0.8333, 0.6667, 0.2237], ["Si", 0.8333, 0.1667, 0.2237], ["C", 0.1667, 0.6667, 0.2377], ["C", 0.3333, 0.0, 0.2377], ["C", 0.1667, 0.1667, 0.2377], ["C", 0.3333, 0.5, 0.2377], ["C", 0.5, 0.8333, 0.2377], ["C", 0.5, 0.3333, 0.2377], ["C", 0.6667, 0.6667, 0.2377], ["C", 0.8333, 0.0, 0.2377], ["C", 0.6667, 0.1667, 0.2377], ["C", 0.8333, 0.5, 0.2377], ["C", 0.0, 0.8333, 0.2377], ["C", 0.0, 0.3333, 0.2377], ["H", 0.1667, 0.6667, 0.2615], ["H", 0.3333, 0.0, 0.2615], ["H", 0.1667, 0.1667, 0.2615], ["H", 0.3333, 0.5, 0.2615], ["H", 0.5, 0.8333, 0.2615], ["H", 0.5, 0.3333, 0.2615], ["H", 0.6667, 0.6667, 0.2615], ["H", 0.8333, 0.0, 0.2615], ["H", 0.6667, 0.1667, 0.2615], ["H", 0.8333, 0.5, 0.2615], ["H", 0.0, 0.8333, 0.2615], ["H", 0.0, 0.3333, 0.2615], ["O", 0.6836, 0.3025, 0.9655], ["O", 0.2636, 0.5141, 0.9232], ["O", 0.6747, 0.155, 0.9204], ["Hf", 0.3611, 0.0558, 0.7308], ["P", 0.2507, 0.4754, 0.6647], ["P", 0.127, 0.8381, 0.6804], ["O", 0.1288, 0.7132, 0.6962], ["O", 0.1021, 0.0196, 0.7965], ["Hf", 0.1033, 0.8549, 0.821], ["Hf", 0.8807, 0.5151, 0.8061], ["P", 0.8372, 0.1852, 0.6772], ["O", 0.1638, 0.0549, 0.7421], ["O", 0.0191, 0.5043, 0.9634], ["O", 0.4914, 0.2924, 0.859], ["O", 0.4547, 0.6675, 0.7315], ["O", 0.6656, 0.4894, 0.8246], ["O", 0.8738, 0.9397, 0.8441], ["O", 0.3339, 0.6179, 0.646], ["O", 0.8762, 0.7216, 0.8133], ["P", 0.1127, 0.4146, 0.7773], ["P", 0.7713, 0.9489, 0.8218], ["O", 0.7643, 0.4886, 0.767], ["O", 0.633, 0.588, 0.736], ["Hf", 0.2697, 0.6725, 0.7215], ["Hf", 0.4134, 0.6427, 0.8189], ["Hf", 0.8673, 0.9263, 0.6784], ["O", 0.8283, 0.1813, 0.6429], ["O", 0.6928, 0.835, 0.9642], ["O", 0.1707, 0.5173, 0.7499], ["O", 0.8079, 0.1564, 0.966], ["O", 0.4847, 0.5258, 0.8469], ["O", 0.7616, 0.5675, 0.8823], ["P", 0.925, 0.6196, 0.878], ["P", 0.8275, 0.8339, 0.9487], ["Hf", 0.1714, 0.6625, 0.9357], ["O", 0.1573, 0.3519, 0.6431], ["O", 0.2291, 0.485, 0.8021], ["O", 0.3126, 0.9641, 0.7976], ["P", 0.4557, 0.3771, 0.6635], ["O", 0.1723, 0.3348, 0.9649], ["Hf", 0.5604, 0.1891, 0.886], ["O", 0.965, 0.9692, 0.9637], ["O", 0.5344, 0.309, 0.9225], ["O", 0.1567, 0.8256, 0.6465], ["O", 0.519, 0.1154, 0.6974], ["O", 0.3018, 0.7872, 0.9031], ["O", 0.851, 0.9348, 0.7216], ["O", 0.324, 0.0821, 0.9082], ["O", 0.3661, 0.4167, 0.7499], ["O", 0.8153, 0.9641, 0.7894], ["O", 0.6361, 0.7941, 0.8278], ["P", 0.8127, 0.2284, 0.8382], ["O", 0.0979, 0.266, 0.7703], ["O", 0.3692, 0.7288, 0.8544], ["O", 0.9722, 0.4063, 0.7846], ["O", 0.965, 0.2673, 0.8392], ["O", 0.5183, 0.5017, 0.6406], ["O", 0.7546, 0.2962, 0.8164], ["O", 0.3317, 0.6886, 0.9656], ["P", 0.6755, 0.162, 0.9529], ["O", 0.3371, 0.1658, 0.962], ["O", 0.1599, 0.8113, 0.9627], ["O", 0.0029, 0.6163, 0.906], ["O", 0.564, 0.3912, 0.6855], ["O", 0.7027, 0.8419, 0.6468], ["Hf", 0.7605, 0.705, 0.848], ["O", 0.1791, 0.4994, 0.6902], ["O", 0.8207, 0.553, 0.7129], ["O", 0.8962, 0.7447, 0.7517], ["P", 0.5268, 0.9962, 0.6813], ["O", 0.3619, 0.2314, 0.6462], ["O", 0.2448, 0.9849, 0.6901], ["O", 0.9733, 0.7766, 0.8658], ["O", 0.7155, 0.0539, 0.8298], ["O", 0.8156, 0.6356, 0.6443], ["P", 0.3452, 0.8407, 0.8711], ["O", 0.5282, 0.6226, 0.7829], ["O", 0.6916, 0.0349, 0.6853], ["O", 0.2965, 0.3012, 0.9222], ["O", 0.668, 0.328, 0.6419], ["O", 0.4305, 0.8467, 0.6931], ["O", 0.395, 0.3178, 0.8112], ["O", 0.4325, 0.2244, 0.7536], ["O", 0.5052, 0.0014, 0.6471], ["P", 0.5075, 0.4003, 0.8349], ["O", 0.4433, 0.4863, 0.9613], ["O", 0.0838, 0.6863, 0.8015], ["O", 0.9777, 0.8205, 0.6847], ["O", 0.412, 0.7932, 0.7916], ["Hf", 0.8044, 0.4764, 0.6709], ["O", 0.0109, 0.0151, 0.6445], ["O", 0.2357, 0.8659, 0.8551], ["P", 0.7812, 0.5912, 0.7426], ["Hf", 0.2679, 0.2176, 0.775], ["O", 0.503, 0.0185, 0.7588], ["O", 0.8268, 0.6966, 0.9632], ["P", 0.2973, 0.4222, 0.9424], ["O", 0.9533, 0.1539, 0.6862], ["O", 0.9757, 0.499, 0.645], ["O", 0.2685, 0.8273, 0.7493], ["O", 0.9426, 0.5366, 0.8522], ["O", 0.4863, 0.9877, 0.8727], ["O", 0.7454, 0.2378, 0.8682], ["O", 0.5338, 0.0295, 0.9655], ["Hf", 0.9556, 0.9513, 0.7587], ["P", 0.3804, 0.9018, 0.7772], ["O", 0.3475, 0.4174, 0.6797], ["P", 0.4888, 0.5698, 0.7512], ["P", 0.3752, 0.2089, 0.9283], ["O", 0.8228, 0.8354, 0.9167], ["O", 0.8335, 0.3113, 0.6902]]}, "definitions": "The barrier for holes is the channel's valence edge less the insulator's, and that for electrons is the insulator's conduction edge less the channel's. By our own rule, the glass's valence edge passes over one filled level for every 20 anions, which in oxides usually puts it 0.2 to 0.7 eV under the highest, and with nitrogen can put it further. Its conduction edge passes over up to as many empty levels that are spread over fewer than ten atoms.", "run_times": ["r²SCAN and HSE06 on the channel's crystal (8 atoms): 8 s on 16 vCPUs (Intel Xeon).", "melt, quench and vibrations of the glass with PET-MAD, 6 runs (99 atoms): 1,644 to 2,021 s each on 4 vCPUs (AMD EPYC).", "r²SCAN relaxation of the glass in the DFT code, 6 runs (99 atoms): 142 to 767 s each on 16 vCPUs (AMD EPYC, Intel Xeon).", "levels of the glass in the DFT code, once with HSE06 and twice with dielectric-dependent PBE0, 6 runs (99 atoms): 315 to 812 s each on 16 vCPUs (AMD EPYC, Intel Xeon).", "melt and quench of the insulator on the channel with PET-MAD, 10 runs (279 atoms): 966 to 2,751 s each on 16 vCPUs (AMD EPYC, Intel Xeon).", "r²SCAN relaxation of the stack in the DFT code, 10 runs (375 atoms): 264 to 653 s each on 16 vCPUs (AMD EPYC, Intel Xeon)."]}